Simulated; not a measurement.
{"material": "amorphous Sc₂O₃ on Ge", "family": "amorphous insulators on silicon, germanium and other cubic channels", "design": {"channel": "Ge", "host": "Sc", "guest": null, "share": 0.4, "nitrogen": 0}, "what": "one periodic stack of amorphous Sc₂O₃ and Ge(001), with two interfaces", "formula": "Sc52Ge88O94", "method": "A stack is periodic, with two abrupt interfaces on Ge(001), and has no native oxide, interlayer, hydrogen or fixed charge. The insulator has just enough extra anions to take the electrons of the faces' cut bonds. The insulator was melted and quenched between the faces by the learned potential PET-MAD, with every mass set to 25 u, under restraints that keep the channel whole, its back bonds free of anions, the anions apart and the film unpolarised. Then r²SCAN relaxed it for up to about eight steps at one k-point, with the channel's inner planes held, and lined up the two sides by the potentials at their atoms. The insulator's edges are medians over 6 cells of the glass alone, which PET-MAD quenched and r²SCAN relaxed. They are from PBE0 with 1/ε∞ of exact exchange, in one snapshot of PET-MAD's zero-point and 300 K vibrations. The channel's edges are HSE06's at r²SCAN's lattice, with the valence edge raised as spin–orbit coupling raises r²SCAN's. The code is our DFT code, but for the channel's lattice and spin–orbit shift and the glass's ε∞, which are VASP's.", "check_against_measurements": {"summary": "This method failed its check, against internal photoemission from one group on 12 channels and photoemission from seven groups on silicon. Between channels, a change in the insulator's conduction edge over the channel's valence edge was 0.68 eV off (root mean square), where 0.5 was allowed and predicting no change gives 0.70. A change of insulator was 0.69 eV off for electrons, against 0.64, and 0.87 for holes, against 0.92. Without silica, both were about twice as far off as predicting no change. Against internal photoemission, the conduction edges of insulators other than silica lay 0.5 eV too low on silicon, on average, and 0.5 eV too high on germanium. Barriers for holes were 0.7 eV too high on average, and Al₂O₃'s and HfO₂'s on silicon 0.9 to 2.3 eV too high. Nine of the alloy channels weren't compared, SiGe among them. The channel's gap, which the barrier for electrons subtracts, is unchecked, as are the density, the permittivity and the bonds.", "properties": {}}, "caveats": ["The potential feels no long-range field, and it sets where the ions near the interface end up, and so the interface's dipole. Melting eight pairs again in r²SCAN moved their mean barriers by up to 0.7 eV, and the standard errors leave that out.", "A stack has a gap if r²SCAN gives it over 0.3 eV at its one k-point. The others are averaged in, and the mean is unsound if they are the majority.", "By our own rule, a cell is partly crystallised if its cations' strongest Bragg peak is over half a perfect crystal's. Glassy ones have 0.15 to 0.4 of it, and some lie between.", "The hybrid's gaps of these glasses can miss those of real films by about 2 eV either way. Silica's is 9.9 eV against a measured 8.9 (Afanas'ev and Stesmans, 2000)."], "this_stack": {"electron_barrier_ev": 2.497, "hole_barrier_ev": 2.662, "r2scan_gap_at_one_k_point_ev": 0.757}, "mean_of_all_stacks": {"electron_barrier_ev": 2.438, "hole_barrier_ev": 2.721, "percent_with_a_gap": 90.0}, "partly_crystallised": false, "strongest_bragg_peak_of_the_cations": 0.326, "mean_atom_of_the_channel_faces": {"bonds_to_insulator_anions": 2.0, "bonds_to_insulator_cations": 0.0, "bonds_along_the_face": 0.0, "share_with_under_four_bonds": 0.0}, "largest_force_left_ev_angstrom": 0.158, "quench_ps": 13.8, "structure_from_learned_potential": {"lattice_angstrom": [[11.361, 0.0, 0.0], [0.0, 11.361, 0.0], [0.0, 0.0, 31.396]], "sites_fractional": [["Ge", 0.0146, 0.0357, 0.4547], ["Ge", 0.243, 0.2358, 0.4601], ["Ge", 0.0043, 0.5195, 0.4494], ["Ge", 0.2201, 0.7233, 0.4595], ["Ge", 0.5235, 0.0164, 0.4602], ["Ge", 0.7289, 0.2377, 0.4549], ["Ge", 0.5208, 0.5273, 0.4579], ["Ge", 0.7364, 0.7358, 0.4571], ["Ge", 0.1317, 0.3767, 0.4115], ["Ge", 0.379, 0.123, 0.413], ["Ge", 0.1223, 0.8778, 0.4139], ["Ge", 0.3728, 0.6279, 0.4114], ["Ge", 0.6199, 0.3797, 0.4106], ["Ge", 0.8747, 0.1362, 0.4075], ["Ge", 0.6272, 0.8778, 0.4115], ["Ge", 0.8691, 0.6325, 0.4062], ["Ge", 0.0043, 0.2576, 0.3632], ["Ge", 0.2519, 0.9991, 0.366], ["Ge", 0.0006, 0.7557, 0.3638], ["Ge", 0.2534, 0.4999, 0.3641], ["Ge", 0.4971, 0.2505, 0.3647], ["Ge", 0.7517, 0.0002, 0.364], ["Ge", 0.4993, 0.7546, 0.365], ["Ge", 0.7486, 0.499, 0.3633], ["Ge", 0.125, 0.125, 0.3166], ["Ge", 0.375, 0.375, 0.3166], ["Ge", 0.125, 0.625, 0.3166], ["Ge", 0.375, 0.875, 0.3166], ["Ge", 0.625, 0.125, 0.3166], ["Ge", 0.875, 0.375, 0.3166], ["Ge", 0.625, 0.625, 0.3166], ["Ge", 0.875, 0.875, 0.3166], ["Ge", 0.0, 0.0, 0.2714], ["Ge", 0.25, 0.25, 0.2714], ["Ge", 0.0, 0.5, 0.2714], ["Ge", 0.25, 0.75, 0.2714], ["Ge", 0.5, 0.0, 0.2714], ["Ge", 0.75, 0.25, 0.2714], ["Ge", 0.5, 0.5, 0.2714], ["Ge", 0.75, 0.75, 0.2714], ["Ge", 0.125, 0.375, 0.2262], ["Ge", 0.375, 0.125, 0.2262], ["Ge", 0.125, 0.875, 0.2262], ["Ge", 0.375, 0.625, 0.2262], ["Ge", 0.625, 0.375, 0.2262], ["Ge", 0.875, 0.125, 0.2262], ["Ge", 0.625, 0.875, 0.2262], ["Ge", 0.875, 0.625, 0.2262], ["Ge", 0.0, 0.25, 0.1809], ["Ge", 0.25, 0.0, 0.1809], ["Ge", 0.0, 0.75, 0.1809], ["Ge", 0.25, 0.5, 0.1809], ["Ge", 0.5, 0.25, 0.1809], ["Ge", 0.75, 0.0, 0.1809], ["Ge", 0.5, 0.75, 0.1809], ["Ge", 0.75, 0.5, 0.1809], ["Ge", 0.125, 0.125, 0.1357], ["Ge", 0.375, 0.375, 0.1357], ["Ge", 0.125, 0.625, 0.1357], ["Ge", 0.375, 0.875, 0.1357], ["Ge", 0.625, 0.125, 0.1357], ["Ge", 0.875, 0.375, 0.1357], ["Ge", 0.625, 0.625, 0.1357], ["Ge", 0.875, 0.875, 0.1357], ["Ge", 0.0072, 0.992, 0.0895], ["Ge", 0.2593, 0.2434, 0.0894], ["Ge", 0.0039, 0.4976, 0.0917], ["Ge", 0.2566, 0.7453, 0.0913], ["Ge", 0.5016, 0.0004, 0.0869], ["Ge", 0.7521, 0.2507, 0.0875], ["Ge", 0.5054, 0.5008, 0.086], ["Ge", 0.7507, 0.7507, 0.087], ["Ge", 0.1409, 0.3793, 0.0496], ["Ge", 0.378, 0.1245, 0.0376], ["Ge", 0.1355, 0.8635, 0.0449], ["Ge", 0.3809, 0.6345, 0.0424], ["Ge", 0.6343, 0.3801, 0.037], ["Ge", 0.8886, 0.1216, 0.0457], ["Ge", 0.6285, 0.8792, 0.0391], ["Ge", 0.8885, 0.6254, 0.0451], ["Ge", 0.011, 0.2626, 0.0057], ["Ge", 0.248, 0.9841, 0.9946], ["Ge", 0.0443, 0.7104, 0.9993], ["Ge", 0.2546, 0.5035, 0.0009], ["Ge", 0.5321, 0.2308, 0.9908], ["Ge", 0.7607, 0.014, 0.9965], ["Ge", 0.4749, 0.784, 0.9932], ["Ge", 0.7961, 0.4881, 0.995], ["O", 0.8001, 0.2538, 0.5862], ["O", 0.0627, 0.2479, 0.9532], ["O", 0.7229, 0.6198, 0.6275], ["Sc", 0.074, 0.1215, 0.5463], ["O", 0.5837, 0.9915, 0.9036], ["Sc", 0.3968, 0.3527, 0.5545], ["O", 0.3913, 0.7136, 0.6501], ["Sc", 0.871, 0.9101, 0.544], ["O", 0.4005, 0.3158, 0.6835], ["O", 0.6103, 0.2436, 0.6581], ["Sc", 0.7023, 0.665, 0.8111], ["O", 0.9196, 0.5586, 0.6764], ["Sc", 0.7243, 0.5968, 0.6934], ["O", 0.8055, 0.7992, 0.5007], ["O", 0.9372, 0.3774, 0.8066], ["O", 0.6281, 0.129, 0.4784], ["O", 0.5893, 0.5459, 0.8263], ["Sc", 0.0864, 0.9098, 0.6068], ["O", 0.1392, 0.5964, 0.9796], ["O", 0.08, 0.0712, 0.6899], ["O", 0.1668, 0.2858, 0.7091], ["O", 0.9943, 0.764, 0.9499], ["O", 0.572, 0.4886, 0.9111], ["O", 0.8244, 0.9916, 0.9451], ["Sc", 0.262, 0.0712, 0.8123], ["Sc", 0.8754, 0.226, 0.845], ["Sc", 0.9515, 0.3758, 0.9192], ["Sc", 0.2081, 0.5874, 0.7585], ["Sc", 0.4587, 0.6728, 0.721], ["Sc", 0.4696, 0.9865, 0.7559], ["O", 0.1218, 0.0077, 0.7747], ["Sc", 0.4594, 0.1853, 0.6331], ["Sc", 0.0345, 0.4118, 0.691], ["Sc", 0.8891, 0.1647, 0.6283], ["O", 0.3811, 0.1511, 0.7712], ["Sc", 0.7247, 0.0663, 0.7917], ["O", 0.1706, 0.0752, 0.5975], ["Sc", 0.5457, 0.6547, 0.6198], ["Sc", 0.297, 0.7602, 0.8225], ["O", 0.4376, 0.509, 0.5961], ["O", 0.6303, 0.6295, 0.4761], ["O", 0.7942, 0.3046, 0.899], ["O", 0.5879, 0.8399, 0.6345], ["O", 0.2972, 0.0532, 0.8767], ["O", 0.9217, 0.4508, 0.4877], ["Sc", 0.6672, 0.1438, 0.9111], ["Sc", 0.4265, 0.4877, 0.8126], ["O", 0.3729, 0.5391, 0.87], ["O", 0.3384, 0.9177, 0.7966], ["O", 0.1641, 0.4948, 0.6485], ["Sc", 0.7269, 0.9016, 0.8721], ["Sc", 0.9695, 0.6789, 0.7235], ["O", 0.0186, 0.5122, 0.8803], ["Sc", 0.773, 0.833, 0.7446], ["Sc", 0.8999, 0.6379, 0.6186], ["Sc", 0.415, 0.9008, 0.6583], ["O", 0.7887, 0.0422, 0.6596], ["O", 0.5015, 0.3349, 0.8497], ["O", 0.8887, 0.8202, 0.8807], ["O", 0.7025, 0.9929, 0.5649], ["Sc", 0.3817, 0.6188, 0.5445], ["O", 0.7707, 0.0812, 0.8619], ["Sc", 0.9651, 0.5504, 0.8119], ["Sc", 0.1057, 0.6797, 0.5479], ["O", 0.258, 0.4355, 0.7909], ["Sc", 0.3089, 0.3028, 0.7474], ["O", 0.9074, 0.1183, 0.7893], ["O", 0.5205, 0.2397, 0.5716], ["O", 0.9437, 0.0374, 0.5048], ["O", 0.3816, 0.7866, 0.8767], ["O", 0.8128, 0.5731, 0.8511], ["Sc", 0.4147, 0.9396, 0.9012], ["Sc", 0.0536, 0.1731, 0.7457], ["O", 0.0315, 0.288, 0.6364], ["O", 0.0418, 0.2912, 0.5502], ["O", 0.7892, 0.9001, 0.807], ["O", 0.8335, 0.5377, 0.9429], ["O", 0.4436, 0.0166, 0.6075], ["O", 0.3801, 0.6497, 0.7821], ["Sc", 0.1548, 0.1505, 0.9034], ["O", 0.0448, 0.5218, 0.7466], ["Sc", 0.5362, 0.9141, 0.5674], ["Sc", 0.9807, 0.9264, 0.9197], ["O", 0.1387, 0.6765, 0.8101], ["O", 0.0941, 0.6302, 0.4776], ["Sc", 0.9107, 0.6453, 0.9011], ["O", 0.6668, 0.2102, 0.7436], ["Sc", 0.5401, 0.2384, 0.7991], ["O", 0.8601, 0.6603, 0.7735], ["O", 0.2672, 0.7349, 0.5133], ["O", 0.2991, 0.2786, 0.509], ["Sc", 0.6758, 0.1718, 0.551], ["Sc", 0.5112, 0.6485, 0.8897], ["Sc", 0.3446, 0.4586, 0.6517], ["O", 0.4822, 0.9587, 0.5086], ["O", 0.1345, 0.1263, 0.4783], ["O", 0.2899, 0.3097, 0.6082], ["O", 0.6413, 0.7006, 0.7452], ["O", 0.1387, 0.7298, 0.7168], ["O", 0.2169, 0.8825, 0.6589], ["O", 0.9315, 0.2817, 0.718], ["O", 0.0445, 0.0142, 0.8684], ["O", 0.8195, 0.766, 0.6873], ["Sc", 0.1493, 0.3556, 0.8382], ["Sc", 0.5717, 0.3669, 0.7047], ["O", 0.2541, 0.2954, 0.8826], ["Sc", 0.9731, 0.9559, 0.8086], ["O", 0.6345, 0.7596, 0.8595], ["O", 0.8994, 0.3668, 0.9873], ["O", 0.5312, 0.7305, 0.9467], ["O", 0.9696, 0.5224, 0.5755], ["Sc", 0.6508, 0.1017, 0.6931], ["O", 0.6622, 0.132, 0.9794], ["O", 0.4301, 0.8444, 0.72], ["O", 0.1676, 0.2251, 0.7951], ["O", 0.5481, 0.5445, 0.6814], ["O", 0.0915, 0.7183, 0.6136], ["O", 0.3126, 0.5638, 0.7059], ["O", 0.2201, 0.5418, 0.5599], ["O", 0.0271, 0.2615, 0.8749], ["O", 0.7625, 0.2818, 0.5072], ["O", 0.1474, 0.0134, 0.9526], ["O", 0.5614, 0.0624, 0.8092], ["Sc", 0.1677, 0.1859, 0.6489], ["O", 0.3342, 0.4263, 0.9637], ["O", 0.6636, 0.97, 0.739], ["O", 0.5149, 0.2443, 0.9351], ["O", 0.96, 0.8672, 0.7457], ["O", 0.7177, 0.2848, 0.8169], ["O", 0.8744, 0.8106, 0.5991], ["O", 0.4519, 0.4885, 0.5071], ["Sc", 0.8091, 0.329, 0.7595], ["Sc", 0.7575, 0.8761, 0.6387], ["Sc", 0.6712, 0.426, 0.8657], ["Sc", 0.8905, 0.3738, 0.5424], ["Sc", 0.216, 0.694, 0.6601], ["O", 0.4963, 0.7358, 0.5648], ["O", 0.3712, 0.9007, 0.9696], ["O", 0.0617, 0.8562, 0.5471], ["O", 0.478, 0.3742, 0.7616], ["Sc", 0.1234, 0.4187, 0.591], ["O", 0.4752, 0.0595, 0.6897], ["Sc", 0.1188, 0.915, 0.7187], ["O", 0.7257, 0.4449, 0.7253], ["O", 0.9526, 0.0414, 0.5895], ["Sc", 0.4089, 0.3895, 0.9056]]}, "structure_after_r2scan": {"lattice_angstrom": [[11.361, 0.0, 0.0], [0.0, 11.361, 0.0], [0.0, 0.0, 31.396]], "sites_fractional": [["Ge", 0.0064, 0.0278, 0.4526], ["Ge", 0.2333, 0.2268, 0.4565], ["Ge", 0.9963, 0.5062, 0.4475], ["Ge", 0.2081, 0.7147, 0.4583], ["Ge", 0.5173, 0.008, 0.4565], ["Ge", 0.721, 0.2309, 0.453], ["Ge", 0.5128, 0.5236, 0.4539], ["Ge", 0.7316, 0.7278, 0.4525], ["Ge", 0.127, 0.371, 0.4099], ["Ge", 0.3735, 0.1178, 0.4113], ["Ge", 0.1159, 0.8718, 0.4132], ["Ge", 0.3649, 0.6261, 0.4099], ["Ge", 0.6149, 0.3747, 0.4094], ["Ge", 0.8696, 0.1327, 0.4067], ["Ge", 0.6243, 0.873, 0.4093], ["Ge", 0.8664, 0.6234, 0.4045], ["Ge", 0.0002, 0.2533, 0.3621], ["Ge", 0.2474, 0.9945, 0.3647], ["Ge", 0.9968, 0.7502, 0.3626], ["Ge", 0.2495, 0.4962, 0.3628], ["Ge", 0.4936, 0.2463, 0.3634], ["Ge", 0.749, 0.9974, 0.3626], ["Ge", 0.4955, 0.7513, 0.3635], ["Ge", 0.7445, 0.4943, 0.3617], ["Ge", 0.125, 0.125, 0.3166], ["Ge", 0.375, 0.375, 0.3166], ["Ge", 0.125, 0.625, 0.3166], ["Ge", 0.375, 0.875, 0.3166], ["Ge", 0.625, 0.125, 0.3166], ["Ge", 0.875, 0.375, 0.3166], ["Ge", 0.625, 0.625, 0.3166], ["Ge", 0.875, 0.875, 0.3166], ["Ge", 0.0, 0.0, 0.2714], ["Ge", 0.25, 0.25, 0.2714], ["Ge", 0.0, 0.5, 0.2714], ["Ge", 0.25, 0.75, 0.2714], ["Ge", 0.5, 0.0, 0.2714], ["Ge", 0.75, 0.25, 0.2714], ["Ge", 0.5, 0.5, 0.2714], ["Ge", 0.75, 0.75, 0.2714], ["Ge", 0.125, 0.375, 0.2262], ["Ge", 0.375, 0.125, 0.2262], ["Ge", 0.125, 0.875, 0.2262], ["Ge", 0.375, 0.625, 0.2262], ["Ge", 0.625, 0.375, 0.2262], ["Ge", 0.875, 0.125, 0.2262], ["Ge", 0.625, 0.875, 0.2262], ["Ge", 0.875, 0.625, 0.2262], ["Ge", 0.0, 0.25, 0.1809], ["Ge", 0.25, 0.0, 0.1809], ["Ge", 0.0, 0.75, 0.1809], ["Ge", 0.25, 0.5, 0.1809], ["Ge", 0.5, 0.25, 0.1809], ["Ge", 0.75, 0.0, 0.1809], ["Ge", 0.5, 0.75, 0.1809], ["Ge", 0.75, 0.5, 0.1809], ["Ge", 0.125, 0.125, 0.1357], ["Ge", 0.375, 0.375, 0.1357], ["Ge", 0.125, 0.625, 0.1357], ["Ge", 0.375, 0.875, 0.1357], ["Ge", 0.625, 0.125, 0.1357], ["Ge", 0.875, 0.375, 0.1357], ["Ge", 0.625, 0.625, 0.1357], ["Ge", 0.875, 0.875, 0.1357], ["Ge", 0.0049, 0.9938, 0.0895], ["Ge", 0.2543, 0.2488, 0.0899], ["Ge", 0.0025, 0.4994, 0.0903], ["Ge", 0.2488, 0.7501, 0.0898], ["Ge", 0.5033, 0.9991, 0.0897], ["Ge", 0.7485, 0.254, 0.0887], ["Ge", 0.5017, 0.5015, 0.0871], ["Ge", 0.7531, 0.7474, 0.0882], ["Ge", 0.1369, 0.3818, 0.0459], ["Ge", 0.3826, 0.128, 0.0435], ["Ge", 0.126, 0.8686, 0.0402], ["Ge", 0.3747, 0.6318, 0.0434], ["Ge", 0.6275, 0.3796, 0.0376], ["Ge", 0.8836, 0.1261, 0.0477], ["Ge", 0.6272, 0.8735, 0.043], ["Ge", 0.8853, 0.6255, 0.0422], ["Ge", 0.0023, 0.2614, 0.0051], ["Ge", 0.2739, 0.9851, 0.0009], ["Ge", 0.0257, 0.7203, 0.9913], ["Ge", 0.2433, 0.5168, 0.9974], ["Ge", 0.5194, 0.2327, 0.9933], ["Ge", 0.7447, 0.0199, 0.0038], ["Ge", 0.4835, 0.7711, 0.9973], ["Ge", 0.7892, 0.4798, 0.9958], ["O", 0.794, 0.2298, 0.5842], ["O", 0.0483, 0.2317, 0.9526], ["O", 0.7045, 0.5856, 0.6234], ["Sc", 0.0651, 0.1036, 0.5444], ["O", 0.5467, 0.9832, 0.8998], ["Sc", 0.3918, 0.3422, 0.5495], ["O", 0.3714, 0.6809, 0.6436], ["Sc", 0.8591, 0.8936, 0.542], ["O", 0.3729, 0.2877, 0.681], ["O", 0.5794, 0.211, 0.6521], ["Sc", 0.6706, 0.6258, 0.8041], ["O", 0.9026, 0.5239, 0.6738], ["Sc", 0.7021, 0.5567, 0.688], ["O", 0.8026, 0.787, 0.4962], ["O", 0.9008, 0.3411, 0.8045], ["O", 0.6227, 0.1183, 0.4749], ["O", 0.5928, 0.4778, 0.8079], ["Sc", 0.0773, 0.8921, 0.6044], ["O", 0.1291, 0.6099, 0.9757], ["O", 0.0517, 0.0426, 0.6824], ["O", 0.1463, 0.2526, 0.7072], ["O", 0.9589, 0.759, 0.9421], ["O", 0.5547, 0.4792, 0.9033], ["O", 0.7943, 0.0008, 0.9509], ["Sc", 0.2357, 0.0285, 0.8073], ["Sc", 0.8565, 0.1825, 0.8425], ["Sc", 0.9305, 0.3489, 0.9145], ["Sc", 0.1923, 0.5642, 0.7576], ["Sc", 0.4404, 0.6391, 0.7174], ["Sc", 0.4472, 0.9454, 0.7529], ["O", 0.1017, 0.9756, 0.7659], ["Sc", 0.4319, 0.1643, 0.6228], ["Sc", 0.0181, 0.3839, 0.6881], ["Sc", 0.8762, 0.1379, 0.6282], ["O", 0.3643, 0.1117, 0.772], ["Sc", 0.7075, 0.0393, 0.7779], ["O", 0.1642, 0.0561, 0.5951], ["Sc", 0.5304, 0.6311, 0.6146], ["Sc", 0.298, 0.7177, 0.8267], ["O", 0.4267, 0.4899, 0.5901], ["O", 0.6239, 0.6237, 0.4711], ["O", 0.7754, 0.2746, 0.8942], ["O", 0.5705, 0.8151, 0.6316], ["O", 0.2634, 0.0442, 0.8695], ["O", 0.915, 0.434, 0.4854], ["Sc", 0.6634, 0.1071, 0.9157], ["Sc", 0.4156, 0.4585, 0.8081], ["O", 0.3646, 0.5436, 0.8619], ["O", 0.3249, 0.879, 0.7961], ["O", 0.1517, 0.4699, 0.6458], ["Sc", 0.6481, 0.8876, 0.8543], ["Sc", 0.9491, 0.644, 0.7212], ["O", 0.9856, 0.4836, 0.8751], ["Sc", 0.7496, 0.7959, 0.7391], ["Sc", 0.8831, 0.6145, 0.6167], ["Sc", 0.3948, 0.8715, 0.6545], ["O", 0.7662, 0.0153, 0.6545], ["O", 0.4818, 0.3079, 0.8491], ["O", 0.7905, 0.7853, 0.8826], ["O", 0.6899, 0.9759, 0.5598], ["Sc", 0.3655, 0.6057, 0.541], ["O", 0.7684, 0.0344, 0.8697], ["Sc", 0.9285, 0.5115, 0.8109], ["Sc", 0.0845, 0.6579, 0.5466], ["O", 0.2433, 0.4044, 0.7884], ["Sc", 0.2899, 0.266, 0.7462], ["O", 0.887, 0.087, 0.7837], ["O", 0.5081, 0.2206, 0.5659], ["O", 0.9367, 0.0232, 0.5027], ["O", 0.3555, 0.7832, 0.8853], ["O", 0.7788, 0.5462, 0.8491], ["Sc", 0.3689, 0.9424, 0.907], ["Sc", 0.0316, 0.1418, 0.7409], ["O", 0.0201, 0.2656, 0.6337], ["O", 0.0339, 0.273, 0.5474], ["O", 0.7657, 0.8744, 0.7992], ["O", 0.8034, 0.5196, 0.9416], ["O", 0.4311, 0.9932, 0.6035], ["O", 0.3719, 0.6153, 0.7779], ["Sc", 0.1614, 0.1557, 0.9058], ["O", 0.0267, 0.4925, 0.7473], ["Sc", 0.5253, 0.895, 0.5625], ["Sc", 0.8909, 0.9088, 0.9042], ["O", 0.142, 0.6573, 0.8085], ["O", 0.0829, 0.6201, 0.4747], ["Sc", 0.8652, 0.6277, 0.899], ["O", 0.6423, 0.1726, 0.7357], ["Sc", 0.5156, 0.197, 0.8012], ["O", 0.8359, 0.6307, 0.7715], ["O", 0.2534, 0.7239, 0.5117], ["O", 0.2897, 0.2733, 0.5045], ["Sc", 0.6675, 0.1549, 0.5483], ["Sc", 0.4857, 0.6474, 0.894], ["Sc", 0.3389, 0.439, 0.6495], ["O", 0.4734, 0.9457, 0.5039], ["O", 0.1271, 0.1162, 0.4755], ["O", 0.2841, 0.2932, 0.6024], ["O", 0.6219, 0.6638, 0.7382], ["O", 0.1165, 0.6985, 0.7129], ["O", 0.2016, 0.8557, 0.6555], ["O", 0.9106, 0.2532, 0.7139], ["O", 0.0002, 0.9433, 0.8574], ["O", 0.8016, 0.728, 0.682], ["Sc", 0.1297, 0.3267, 0.8326], ["Sc", 0.547, 0.3253, 0.702], ["O", 0.2384, 0.2965, 0.8811], ["Sc", 0.9491, 0.9181, 0.7985], ["O", 0.5738, 0.7273, 0.8447], ["O", 0.8892, 0.3586, 0.9842], ["O", 0.536, 0.7087, 0.9515], ["O", 0.9589, 0.504, 0.5726], ["Sc", 0.616, 0.0643, 0.6846], ["O", 0.638, 0.1263, 0.9841], ["O", 0.4076, 0.8086, 0.7155], ["O", 0.1462, 0.1933, 0.7915], ["O", 0.522, 0.5058, 0.6762], ["O", 0.067, 0.6967, 0.6124], ["O", 0.2928, 0.5389, 0.7031], ["O", 0.2052, 0.5281, 0.5576], ["O", 0.0128, 0.2267, 0.8722], ["O", 0.7499, 0.273, 0.5059], ["O", 0.2336, 0.0383, 0.9505], ["O", 0.5582, 0.0099, 0.8077], ["Sc", 0.1516, 0.1616, 0.6481], ["O", 0.3198, 0.4478, 0.9572], ["O", 0.6406, 0.9332, 0.7301], ["O", 0.4937, 0.2445, 0.9385], ["O", 0.9364, 0.832, 0.738], ["O", 0.696, 0.2197, 0.8121], ["O", 0.8482, 0.7826, 0.5937], ["O", 0.442, 0.4818, 0.5022], ["Sc", 0.7833, 0.2917, 0.7552], ["Sc", 0.7406, 0.8466, 0.6363], ["Sc", 0.6519, 0.3975, 0.8617], ["Sc", 0.8823, 0.3562, 0.5409], ["Sc", 0.1967, 0.6618, 0.6568], ["O", 0.4861, 0.7183, 0.5601], ["O", 0.3834, 0.8858, 0.9773], ["O", 0.0479, 0.836, 0.5458], ["O", 0.4576, 0.3272, 0.7603], ["Sc", 0.1175, 0.3968, 0.5879], ["O", 0.4414, 0.0239, 0.6884], ["Sc", 0.096, 0.8822, 0.7119], ["O", 0.7028, 0.4052, 0.7194], ["O", 0.9441, 0.0191, 0.5879], ["Sc", 0.3981, 0.3818, 0.9043]]}, "definitions": "The barrier for holes is the channel's valence edge less the insulator's, and that for electrons is the insulator's conduction edge less the channel's. By our own rule, the glass's valence edge passes over one filled level for every 20 anions, which in oxides usually puts it 0.2 to 0.7 eV under the highest, and with nitrogen can put it further. Its conduction edge passes over up to as many empty levels that are spread over fewer than ten atoms.", "run_times": ["r²SCAN and HSE06 on the channel's crystal in our DFT code (8 atoms): 44 s on 16 vCPUs (Intel Xeon).", "melt, quench and vibrations of the glass with PET-MAD, 6 runs (105 atoms): 959 to 2,937 s each on 4 vCPUs (AMD EPYC, Intel Xeon).", "r²SCAN relaxation of the glass in our DFT code, 6 runs (105 atoms): 75 to 466 s each on 16 vCPUs (AMD EPYC, Intel Xeon).", "levels of the glass in our DFT code, once with HSE06 and twice with dielectric-dependent PBE0, 6 runs (105 atoms): 253 to 497 s each on 16 vCPUs (AMD EPYC).", "melt and quench of the insulator on the channel with PET-MAD, 10 runs (234 atoms): 575 to 1,744 s each on 16 vCPUs (AMD EPYC, Intel Xeon).", "r²SCAN relaxation of the stack in our DFT code, 10 runs (234 atoms): 236 to 399 s each on 16 vCPUs (AMD EPYC, Intel Xeon)."]}